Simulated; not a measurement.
{"formula": "V2BrCl3", "space_group": "C2/m", "property": "Bader charges", "method": {"name": "r²SCAN+U+rVV10 (U = 1 eV on V), with Bader's analysis of the density", "program": "our DFT code", "known_error": "In our tests on over 100 crystals, our DFT code's and VASP's mean charges of an element differed by 0.01 e in the median, and by about 0.3 e at most, in perchlorates, where our DFT code's match a calculation with all the electrons."}, "notes": ["A Bader charge is not an oxidation state: in a salt it's usually smaller, and in an alloy it also counts how the atoms share the space.", "Our own script averages the atoms' charges, and gives any maximum of the density on a bond between two like atoms of a non-metal or metalloid to those atoms.", "The remaining notes are on the crystal's structure and ground state.", "A non-collinear magnetic order, of which none was calculated, may be lower.", "In our tests on five chlorides and bromides, the gap in r²SCAN with a U was up to 1.5 eV too narrow.", "r²SCAN+U+rVV10 can choose the wrong magnetic order, or give one to a crystal that really has none."], "values": {"mean_charges_e": {"V": 1.41, "Br": -0.65, "Cl": -0.72}, "mean_basin_volumes_Å3": {"V": 11.4, "Br": 30.9, "Cl": 27.7}}, "structure": {"cell": {"a": 15.689, "b": 3.677, "c": 12.417, "beta": 130.02}, "sites": [["V", "4i", 0.2488, 0, 0.1235], ["V", "4i", 0.2498, 0, 0.6223], ["Br", "4i", 0.12, 0, 0.1896], ["Cl", "4i", 0.1376, 0, 0.7013], ["Cl", "4i", 0.3657, 0, 0.5488], ["Cl", "4i", 0.3644, 0, 0.0518]], "relaxed_in": "r²SCAN+U+rVV10 (U = 1 eV on V)", "starting_structure": "a calculated one from the Alexandria database"}, "ground_state": {"method": "r²SCAN+U+rVV10", "program": "our DFT code", "energy_above_hull_meV_per_atom": 7, "magnetic_order": "antiferromagnetic"}, "run_times": {"this_property": ["Our DFT code, r²SCAN+U+rVV10 single point with Bader charges (12 atoms, 135 k-points, spin-polarised): 71 s on 16 vCPUs (Intel Xeon)."]}}